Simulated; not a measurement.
{"formula": "Tl2Hg3Te4", "space_group": "C2/c", "property": "relaxed structure and ground state", "method": {"name": "optB86b-vdW", "program": "VASP 6.6.1", "in_general": "The crystal is relaxed with density functional theory in VASP, a plane-wave PAW code, using optB86b-vdW, a nonlocal van der Waals functional, with spin. DFT starts from a learned potential's guess (PET-MAD or PET-OMat) where that lies near the starting structure, and from the starting structure too where the guess goes far. A few collinear magnetic orders are tried wherever a moment survives, and the relaxation keeps the starting symmetry unless such an order lowers it. All this is at 0 K, for perfectly ordered crystals, without zero-point energy, spin–orbit coupling or a Hubbard U. VASP gives the energies, forces and stresses, and our own optimiser moves the atoms and the cell, with the stress corrected for the finite cutoff.", "caveats": ["Spin–orbit coupling, which is left out, may narrow or close this gap. In our tests on 202 insulators with thallium, pooled over methods from PBE and r²SCAN to hybrids and G₀W₀, it took 0.15 eV off the gap in the median, and up to 1.0."]}, "structure": {"cell": {"a": 12.716, "b": 7.501, "c": 13.75, "beta": 117.68}, "sites": [["Tl", "8f", 0.1526, 0.0865, 0.041], ["Hg", "4e", 0, 0.1408, 0.25], ["Hg", "8f", 0.0581, 0.3751, 0.6527], ["Te", "8f", 0.1096, 0.3666, 0.4393], ["Te", "8f", 0.1903, 0.0969, 0.7748]], "relaxed_in": "optB86b-vdW", "starting_structure": "a measured one from the Crystallography Open Database", "before_relaxation": {"space_group": "C2/c", "cell": {"a": 12.648, "b": 7.357, "c": 13.701, "beta": 117.48}, "sites": [["Tl", "8f", 0.1516, 0.0912, 0.0383], ["Hg", "4e", 0, 0.1381, 0.25], ["Hg", "8f", 0.0692, 0.3858, 0.6519], ["Te", "8f", 0.1053, 0.3702, 0.4337], ["Te", "8f", 0.185, 0.0987, 0.7702]]}}, "values": {"volume_Å3_per_atom": 32.26, "density_g_per_cm3": 8.7, "formation_energy_eV_per_atom": -0.16, "band_gap_eV": 0.48, "least_direct_gap_eV": 0.48, "magnetic_order": "none"}, "measured": ["Measured at an unlisted temperature: a = 12.648 Å, b = 7.357 Å, c = 13.701 Å and β = 117.48° (Johnsen et al., Chemistry of Materials, 2011; COD 4000819). The relaxed volume is 2.7% larger. In the measured cell, the relaxed fractional coordinates put every atom within 0.17 Å of its measured place."], "notes_on_the_results": {"notes": ["Relaxed Tl₂Hg₃Te₄: space group C2/c, 18 atoms in the primitive cell, 32.26 Å³ per atom, 8.70 g/cm³", "Neighbours: Tl has 5 Te at 3.32 to 3.91 Å, 1 Hg at 3.51 Å and 1 Tl at 3.73 Å [1 more Te at 4.05 Å]. Hg1 has 4 Te (2 at 2.87 and 2 at 2.90 Å) [HgTe₄ tetrahedron, angles 103 to 120°]. Hg2 has 4 Te (2 at 2.72, 1 at 3.29 and 1 at 3.32 Å, the nearest two 164° apart) and 1 Tl at 3.51 Å [HgTe₄, with angles of 73 to 164°]. Te1 has 3 Hg (1 at 2.72, 1 at 2.87 and 1 at 3.29 Å, the nearest two 93° apart) and 2 Tl at 3.34 and 3.62 Å. Te2 has 3 Hg (1 at 2.72, 1 at 2.90 and 1 at 3.32 Å, the nearest two 99° apart) and 3 Tl (1 at 3.32, 1 at 3.37 and 1 at 3.91 Å). The shortest Hg–Hg distance is 3.61 Å.", "DFT ends in this structure both from the starting structure and from a learned potential's guess.", "Formation energy: −0.160 eV per atom, from hcp Tl (space group P6_3/mmc), β-Hg (space group I4/mmm; optB86b-vdW puts this form 20 meV per atom lower than α-Hg) and trigonal Te (space group P3_121).", "Magnetism: no moments survive from a start with parallel spins.", "Band gap (optB86b-vdW): 0.48 eV, direct, at Γ. Spin–orbit coupling, which is left out, may narrow or close this gap. In our tests on 202 insulators with thallium, pooled over methods from PBE and r²SCAN to hybrids and G₀W₀, it took 0.15 eV off the gap in the median, and up to 1.0."]}, "run_times": {"this_calculation": ["VASP, optB86b-vdW single point, 4 runs (18 atoms): from 2.8 min (15 k-points, spin-polarised, light settings) to 11 min (4×4×4 k-mesh) on 32 vCPUs, summing to 27 min.", "The learned potential PET-OMat, finite-difference Hessian to precondition DFT's relaxation, 3 runs (18 atoms): 11 to 14 s each on 4 vCPUs (AMD EPYC), summing to 37 s.", "VASP, optB86b-vdW relaxation, 3 runs (18 atoms): from 10 min (48 k-points, 3 steps) to 13 min (15 k-points, 7 steps) on 32 vCPUs, summing to 36 min.", "VASP, optB86b-vdW single point with band energies (18 atoms, 48 k-points, bands at 113 k-points): 12 min on 32 vCPUs (AMD EPYC).", "Together these used 40 vCPU-hours."]}}